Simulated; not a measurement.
{"formula": "HgGaCl4", "space_group": "P-1", "property": "orbital make-up of the electronic states", "method": {"name": "r²SCAN+rVV10, with Löwdin's projections of the states", "program": "our DFT code", "known_error": "In our tests on 61 crystals, our DFT code and VASP agreed within 0.05 eV on a centre and 1 point on a share nine times in ten, but another choice of orbitals often changes a share by 10 to 60% of itself, and typically moves a centre by 0.1 eV, or by 0.3 for an early metal's d and 0.7 for a metal's p."}, "notes": ["Our DFT code projects the states on free atoms' orbitals, made orthogonal by Löwdin's method, and our own script averages over energy, so counts and shares are approximate.", "A shell's centre is the mean energy of the middle 80% of its filled states, over all its element's atoms, and its marks are the means around their 10% and 90% points. Its count includes its share of the bonds, so a formally empty shell has one too.", "Energies are from the valence-band top, and states are counted down to −17 eV. A shell may have gaps between its marks, so its centre is a mean and needn't be a level. Weight in a distant band can pull a mark far out, and the centre too.", "The shares of the highest filled and the lowest empty state are means over any states that are degenerate with them. Those within 0.3 eV can differ, since a flatter band nearby can outweigh that state.", "These states are calculated without spin–orbit coupling, which would split Hg 5d.", "The remaining notes are on the crystal's structure and ground state.", "In a crystal of molecules, the gap in r²SCAN+rVV10 was typically 35 to 45% narrower than by G₀W₀ in our tests."], "caution": "Some of these results are doubtful; see the notes after them.", "structure": {"cell": {"a": 6.346, "b": 6.369, "c": 9.275, "alpha": 83.33, "beta": 74.24, "gamma": 61.78}, "sites": [["Hg", "2i", 0.0647, 0.4887, 0.1208], ["Ga", "2i", 0.3845, 0.8518, 0.7513], ["Cl", "2i", 0.1081, 0.8305, 0.6689], ["Cl", "2i", 0.2497, 0.4693, 0.3335], ["Cl", "2i", 0.3275, 0.8337, 0.9942], ["Cl", "2i", 0.4188, 0.1719, 0.6748]], "relaxed_in": "r²SCAN+rVV10", "starting_structure": "a calculated one from the Materials Project"}, "values": {"filled_shells": {"Hg 5d": {"electrons_per_atom": 10.0, "centre_eV": -5.12, "lower_mark_eV": -6.3, "upper_mark_eV": -4.1}, "Ga 4s": {"electrons_per_atom": 0.9, "centre_eV": -8.32, "lower_mark_eV": -15.2, "upper_mark_eV": -5.2}, "Ga 4p": {"electrons_per_atom": 1.5, "centre_eV": null, "lower_mark_eV": null, "upper_mark_eV": -2.5}, "Cl 3p": {"electrons_per_atom": 5.4, "centre_eV": -2.0, "lower_mark_eV": -4.4, "upper_mark_eV": -0.9}}, "shares_within_0.3_eV_of_the_valence_band_top_percent": {"Cl 3p": 57, "Hg 5d": 2, "the rest": 40}, "shares_within_0.3_eV_of_the_conduction_band_bottom_percent": {"Cl 3p": 22, "Hg 5d": 3, "Ga 4p": 2, "the rest": 73}, "shares_of_the_highest_filled_state_percent": {"Cl 3p": 59, "Hg 5d": 2, "the rest": 38}, "shares_of_the_lowest_empty_state_percent": {"Cl 3p": 18, "Ga 4p": 4, "Hg 5d": 3, "Ga 4s": 3, "the rest": 72}}, "ground_state": {"method": "r²SCAN+rVV10", "program": "our DFT code", "energy_above_hull_meV_per_atom": 0, "magnetic_order": "none"}, "notes_on_the_results": {"notes": ["Part of Ga 4p lies far down, among the s bands, which pull its lower mark down to −15.2 eV, and can pull its centre too, which comes out at −7.46 eV, so neither is given as a value.", "The rest of the states lies in shells that aren't named, such as most elements' outer s, or in no orbital, as between the atoms. At the valence-band top and conduction-band bottom it is so large that the named shells are a poor description. Most metals' empty p shells aren't projected on, so their neighbours' counts and shares take in part of that weight."]}, "run_times": {"this_property": ["Our DFT code, r²SCAN+rVV10 single point with density of states (12 atoms, 75 k-points, 700-point k-mesh for the density of states): 70 s on 16 vCPUs (Intel Xeon)."]}}